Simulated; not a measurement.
{"molecule": "SiCl2(thf)", "what": "The cross section and rate for the ionisation of dichloro(tetrahydrofuran)silicon by electrons, with its polarisability, in the gas", "formula": "C4H8Cl2OSi", "ligands": {"thf": "tetrahydrofuran"}, "about": "Each species is calculated as one molecule in vacuum, in its lowest form found. Molecules are chosen to fill series, and some have never been made.", "series": ["The ions of MCl2(thf), in the gas", "The ions of SiCl2L (L neutral), in the gas"], "method": {"structure": "The lowest form found of the neutral, a singlet, from starts that the learned potential OrbMol-v2 proposed. It was relaxed in ωB97X-D3(BJ), in PySCF.", "cross_section": "The binary-encounter-Bethe (BEB) model of Kim and Rudd (Phys. Rev. A 50, 3954), a formula with no fitted constant, on the binding and kinetic energies of Hartree–Fock orbitals from PySCF 2.15.1. Those are in def2-TZVP. The level with the largest share (94%) of the orbital that ωB97X-D3(BJ)'s ion lacks is moved to ωB97M-V's vertical ionisation energy, as is any that lies above that, and the others keep Hartree–Fock's energies, which are often too deep. The rates depend strongly on those levels, so they're rougher than the peak. It's the total over all the ions that a collision gives, but leaves out excitation followed by autoionisation. Orbitals of like energies are listed together. Atoms beyond Ne have that basis uncontracted, and SBKJC core potentials, after Huo and Kim (Chem. Phys. Lett. 319, 576). Ionisation from those cores is left out.", "on_G₀W₀'s_levels": "The same sum, on ωB97X-D3(BJ)'s orbitals in that basis, with their binding energies from PySCF's G₀W₀ (density-fitted, by analytic continuation), and with no level moved. Each estimates a band of the photoelectron spectrum, without spin–orbit coupling, though beyond about 20 eV a real band often breaks up into satellites. Levels that DFT puts deeper than 40 eV only keep DFT's energies, and are marked so. A level's make-up is Löwdin's, in the free atoms' orbitals.", "dipole_and_polarisability": "ωB97M-V without its VV10 term, in PySCF, with all electrons in x2c-TZVPPall and diffuse functions. The polarisability is the electronic part alone, from the dipole in small static fields."}, "checks_against_measurements": ["On 13 measured peak cross sections of main-group molecules (etchants, CO2 and halides of Si, Ga, Ge and Sn), BEB on Hartree–Fock's levels is off by a mean of 1.54 Å² (20.6%), and it misses the limits that were set beforehand (20% in values, 50% in their differences, and 85% of those with the right sign). Its mean signed error is -9.8%, and its largest is 3.71 Å². Its differences between related molecules are 38% off, and 10 of the 11 that are clearly not zero have the right sign. On those 13, BEB on G₀W₀'s levels is off by 22.7%, and misses the limits too. On 7 more (alcohols, oxides of nitrogen and C2H2), which are too few to judge, the two are off by 12.5% and 20.6%, or 16.1% and 19.5% with a rough value for SiMe4.", "The rates, and the cross sections away from the peak, aren't checked.", "On 240 measured photoelectron bands up to 20 eV, of 50 small closed-shell molecules with no metal (matched in order), G₀W₀ is off by a mean of 0.24 eV (1.6%) and at most 1.0 eV, which passes the limit of 3% that was set beforehand. On 58 measured first bands of closed shells, many with heavy atoms, G₀W₀ is off by a mean of 0.15 eV (1.3%) and at most 0.5 eV, which passes the limit of 3% that was set beforehand. Radicals' aren't checked.", "On 16 measured polarisabilities (of hydrides, halides, three metallocenes and OsO4), ωB97M-V is off by a mean of 0.31 Å³ (3.6%), which passes the limit of 6% that was set beforehand, as do its trends. It had no case like this one, so this counts as unchecked."], "vertical_ionisation_energy_eV": {"ωB97M-V": 8.39, "PBE0-D3(BJ)": 8.21, "r²SCAN-D4": 8.08, "B2GP-PLYP-D3(BJ)": 8.27, "CCSD(T)": 8.4}, "Hartree–Fock_orbitals_[binding_eV,kinetic_eV,electrons]": [[8.5, 18.1, 2, "moved to the ionisation energy"], [11.4, 24.5, 2], [11.9, 24.4, 2], [12.3, 25.0, 2], [12.8, 22.2, 2], [13.2, 41.3, 2], [13.9, 29.2, 4], [14.3, 35.6, 2], [14.7, 34.1, 2], [15.3, 36.5, 2], [16.5, 35.1, 2], [17.0, 30.9, 2], [17.3, 27.4, 2], [17.9, 39.1, 2], [20.0, 33.5, 2], [20.7, 34.7, 2], [23.2, 37.4, 2], [23.5, 41.2, 2], [28.3, 38.3, 2], [28.5, 16.1, 2], [29.3, 15.0, 2], [30.2, 38.8, 2], [39.4, 66.7, 2], [307.3, 436.0, 8], [561.7, 794.4, 2]], "BEB_cross_section_Å²": {"10 eV": 0.453, "12 eV": 1.06, "15 eV": 3.07, "20 eV": 7.4, "30 eV": 13.8, "50 eV": 19.2, "70 eV": 20.3, "100 eV": 19.6, "200 eV": 15.5, "500 eV": 9.0, "1000 eV": 5.44}, "its_peak": {"eV": 73, "Å²": 20.3}, "BEB_rate_coefficient_for_Maxwellian_electrons_m³_per_s": {"kT = 2 eV": {"value": 6.6e-16, "with_the_methods'_highest_and_lowest_ionisation_energies": [6.5e-16, 7.7e-16]}, "kT = 3 eV": {"value": 4.6e-15, "with_the_methods'_highest_and_lowest_ionisation_energies": [4.6e-15, 5e-15]}, "kT = 5 eV": {"value": 2.8e-14, "with_the_methods'_highest_and_lowest_ionisation_energies": [2.8e-14, 2.9e-14]}, "kT = 10 eV": {"value": 1.4e-13, "with_the_methods'_highest_and_lowest_ionisation_energies": [1.4e-13, 1.4e-13]}}, "on_G₀W₀'s_levels": {"G₀W₀_levels_[binding_eV,kinetic_eV,electrons,make-up]": [[8.5, 19.8, 2, "34% Si 3s, 31% Si 3p"], [10.7, 24.7, 2, "99% Cl 3p"], [11.1, 26.8, 2, "92% Cl 3p"], [11.4, 27.9, 2, "83% Cl 3p"], [11.9, 24.9, 2, "70% Cl 3p"], [11.9, 43.2, 2, "36% O 2p, 30% Cl 3p"], [12.9, 25.4, 2, "66% Cl 3p"], [13.2, 29.4, 2, "47% C 2p, 40% H 1s"], [13.4, 36.6, 2, "78% C 2p"], [13.8, 34.8, 2, "70% C 2p, 22% H 1s"], [14.1, 38.7, 2, "27% C 2p, 27% O 2p"], [15.2, 35.2, 2, "44% C 2p, 23% H 1s"], [16.0, 29.9, 4, "48% C 2p, 22% H 1s"], [16.4, 36.9, 2, "37% C 2p, 25% O 2p"], [18.2, 31.0, 2, "55% C 2p, 20% O 2p"], [18.7, 33.8, 2, "33% O 2p, 30% C 2p"], [20.9, 38.7, 2, "32% C 2p, 28% C 2s"], [21.0, 42.2, 2, "33% C 2s, 25% H 1s"], [24.2, 24.9, 2, "56% Cl 3s, 20% C 2s"], [24.6, 16.1, 2, "74% Cl 3s"], [24.6, 30.7, 2, "35% Cl 3s, 31% C 2s"], [26.2, 39.6, 2, "51% C 2s"], [33.4, 66.3, 2, "59% O 2s"], [281.2, 435.5, 8, "99% C 1s", "DFT's"], [525.3, 793.8, 2, "100% O 1s", "DFT's"]], "BEB_cross_section_Å²": {"10 eV": 0.401, "12 eV": 1.26, "15 eV": 3.94, "20 eV": 9.0, "30 eV": 16.2, "50 eV": 21.9, "70 eV": 22.9, "100 eV": 22.0, "200 eV": 17.2, "500 eV": 9.93, "1000 eV": 5.98}, "its_peak": {"eV": 70, "Å²": 22.9}, "BEB_rate_coefficient_for_Maxwellian_electrons_m³_per_s": {"kT = 2 eV": 7.5e-16, "kT = 3 eV": 5.5e-15, "kT = 5 eV": 3.3e-14, "kT = 10 eV": 1.7e-13}, "agreement": "Its first level, at 8.48 eV, is 1% above ωB97M-V's vertical ionisation energy. Its peak is 13% above that on Hartree–Fock's levels, and its rate at kT = 3 eV is 20% above theirs."}, "in_ωB97M-V": {"dipole_moment_D": 6.35, "mean_polarisability_Å³": 16.4}, "atoms_in_ωB97X-D3(BJ)_Å": "Si 0.000 0.000 0.000; Cl -0.306 -0.258 2.109; Cl -1.773 1.062 -0.475; C 1.598 3.090 2.082; C 2.857 2.704 1.301; C 2.414 1.439 0.584; O 0.998 1.665 0.298; C 0.484 2.788 1.094; H 1.490 2.453 2.974; H 1.590 4.142 2.401; H 3.120 3.488 0.573; H 3.731 2.523 1.942; H 2.491 0.550 1.229; H 2.914 1.247 -0.375; H 0.294 3.610 0.389; H -0.458 2.468 1.554", "run_times": ["ωB97X-D3(BJ) relaxations of a neutral species, with its vibrations, and its single points in four functionals and with spin–orbit coupling, and its ions at that structure, its Hartree–Fock orbitals and its dipole in small fields, in PySCF (16 atoms): 605 s on 8 vCPUs (AMD EPYC).", "ωB97X-D3(BJ) single points of a neutral and its cation, with the neutral's Hartree–Fock orbitals and G0W0 levels, in PySCF (16 atoms): 197 s on 8 vCPUs (AMD EPYC)."]}